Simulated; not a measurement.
{"formula": "Ba3Ir2H12", "space_group": "P-3m1", "property": "electronic permittivity and Born charges", "method": {"name": "HSE06 perturbation theory, with the ions held, on the structure from r²SCAN", "program": "dft", "known_error": "In our tests of HSE06 on 19 crystals without moments, the electronic permittivity was typically 2% from the measured one, and at worst 35% too low."}, "notes": ["The indices and the reflectance, at normal incidence, hold well below the gap and above the vibrations, and the polarisability is by Clausius and Mossotti's relation. A single permittivity is a mean over directions, and the single index and the reflectance follow from the mean electronic permittivity. The principal indices are listed lowest first, and the birefringence is their spread.", "Tensors have x along a and y in the plane of a and b, and a Born tensor is that of the atom at its site's listed position, with a row for each direction of the field. An element's sites are numbered in the structure's order.", "The structure's stability wasn't tested in HSE06.", "The values leave out spin–orbit coupling.", "The remaining notes are on the crystal's structure and ground state.", "The gap in r²SCAN is typically 20 to 30% too narrow, by our tests.", "With spin–orbit coupling a gap in r²SCAN is usually too narrow, so it needn't be nearer the real one than the gap without."], "structure": {"cell": {"a": 5.48, "c": 8.887}, "sites": [["Ba", "1a", 0, 0, 0], ["Ba", "2d", "1/3", "2/3", 0.3592], ["Ir", "2d", "1/3", "2/3", 0.7596], ["H", "6i", 0.1867, 0.8133, 0.6528], ["H", "6i", 0.4733, 0.5267, 0.8716]], "relaxed_in": "r²SCAN", "starting_structure": "a calculated one from the Materials Project"}, "values": {"electronic_permittivity": 3.79, "refractive_index": 1.95, "principal_refractive_indices": [1.934, 1.953, 1.953], "birefringence": 0.019, "reflectance_below_the_gap": 0.103, "electronic_polarisability_Å3_per_formula_unit": 26.6, "electronic_permittivity_tensor": [[3.81, 0, 0], [0, 3.81, 0], [0, 0, 3.74]], "born_charges_e": [{"site": "Ba1", "mean": 2.64, "tensor": [[2.71, 0, 0], [0, 2.71, 0], [0, 0, 2.48]]}, {"site": "Ba2", "mean": 2.38, "tensor": [[2.43, 0, 0], [0, 2.43, 0], [0, 0, 2.27]]}, {"site": "Ir", "mean": -1.63, "tensor": [[-1.64, 0, 0], [0, -1.64, 0], [0, 0, -1.63]]}, {"site": "H1", "mean": -0.38, "tensor": [[-0.53, 0.25, -0.47], [0.25, -0.25, 0.27], [-0.47, 0.27, -0.37]]}, {"site": "H2", "mean": -0.31, "tensor": [[-0.54, 0.37, -0.47], [0.37, -0.12, 0.27], [-0.46, 0.27, -0.26]]}]}, "ground_state": {"method": "r²SCAN", "program": "dft", "energy_above_hull_meV_per_atom": 0, "magnetic_order": "none"}, "run_times": {"this_property": ["HSE06 single point (17 atoms, 18 k-points): 11 s on 16 vCPUs (Intel Xeon).", "HSE06 DFPT permittivity and Born charges with their ground state (17 atoms, 18 k-points, further k-points of its own for the field's response): 72 s on 16 vCPUs (Intel Xeon).", "Together these used 22 vCPU-minutes."]}}